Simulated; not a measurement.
{"formula": "KH2PO4", "space_group": "Fdd2", "property": "piezoelectric response", "method": {"name": "r²SCAN, from the Berry phases and stresses of strained cells, the Born charges and the vibrations at Γ, at 0 K", "program": "dft", "known_error": "In our tests of r²SCAN on three crystals like wurtzite, d₃₃ was 2 to 20% from the measured one, and a soft crystal's coefficients, or those whose electrons' and atoms' parts largely cancel, can be much further off."}, "notes": ["The H nuclei's zero-point motion is left out, and can change the response greatly where a hydrogen bond is short or a group of atoms turns easily.", "The coefficients are the independent ones of one domain, in Voigt's notation, with x along a and y in the plane of a and b. e is for a held strain, and d for a free crystal. Both change sign in the inverted crystal.", "The remaining notes are on the crystal's structure and ground state.", "The gap in r²SCAN is typically 20 to 30% too narrow, by our tests."], "caution": "Some of these results are doubtful; see the notes after them.", "structure": {"cell": {"a": 10.597, "b": 10.522, "c": 6.948}, "sites": [["K", "8a", 0, 0, 0], ["H", "16b", 0.0351, 0.184, 0.6171], ["P", "8a", 0, 0, 0.4805], ["O", "16b", 0.034, 0.3851, 0.1184], ["O", "16b", 0.1161, 0.0343, 0.3652]], "relaxed_in": "r²SCAN", "starting_structure": "a measured one from the Crystallography Open Database"}, "values": {"largest_longitudinal_e_C_per_m2": 0.08, "largest_longitudinal_d_pC_per_N": 2.1, "largest_shear_d_pC_per_N": 3.0, "size_of_hydrostatic_d_pC_per_N": 1.2, "largest_longitudinal_g_mV_m_per_N": 51.8, "largest_thickness_coupling_k2_percent": 0.2, "largest_shear_thickness_coupling_k2_percent": 0.5, "largest_clamped_film_e31f_C_per_m2": 0.11, "largest_harvesting_figure_GPa": 0.28, "e_C_per_m2": {"e15": 0.0, "e24": 0.01, "e31": -0.09, "e32": -0.09, "e33": 0.08}, "d_pC_per_N": {"d15": -0.1, "d24": 0.5, "d31": -1.7, "d32": -1.6, "d33": 2.1}, "elastic_constants_GPa": {"C11": 41.8, "C12": 29.0, "C13": 14.7, "C22": 42.8, "C23": 14.8, "C33": 58.1, "C44": 13.3, "C55": 12.6, "C66": 45.2}}, "ground_state": {"method": "r²SCAN", "program": "dft", "energy_above_hull_meV_per_atom": 0, "magnetic_order": "none"}, "notes_on_the_results": {"notes": ["The longitudinal e is largest in size along c, at +0.08 C/m². Of that, −0.06 comes from the electrons with the atoms held, and +0.14 from the atoms' shifts, to which the vibration at 160 cm⁻¹ (70% K and 22% O, by kinetic energy) gives +0.18.", "A plate's most nearly longitudinal thickness vibration has a coupling k² of up to 0.2%, with the plate's normal along c. Along it, the static permittivity with the cell held is 4.6, and the stiffness against stretching is 58 GPa. A shear thickness vibration's k² is up to 0.5%, with the normal along (x, y, z) = (0.58, 0.00, 0.82). Its motion is along (x, y, z) = (0.90, 0.00, −0.43), with an e of 0.06 C/m² in size and a stiffness at zero field of 16.1 GPa. The static permittivity along that normal is 5.2.", "In a film that its substrate holds in the plane, the transverse coefficient e₃₁,f, which is the charge on its faces for a stretch in the plane, is up to 0.11 C/m² in size, with the film's normal along (x, y, z) = (0.23, 0.23, 0.95). With that normal, e₃₁,f is −0.11 C/m² for a stretch along (x, y, z) = (−0.70, 0.71, 0.00), against −0.06 for one across that. Of the −0.11, 0.00 comes from the electrons with the atoms held, and −0.11 from the atoms' shifts, to which the vibration at 987 cm⁻¹ (47% O, 27% P and 26% H, by kinetic energy) gives −0.16. The harvesting figure e₃₁,f²/ε is up to 0.28 GPa, with the normal along (x, y, z) = (0.19, 0.19, 0.96), where the film's relative permittivity is 4.8.", "In size, the largest longitudinal d is 2.1 pC/N, along c. The largest voltage coefficient g of a plate with electrodes on its faces, which is d over the free crystal's permittivity, both along its normal, is 51.8 mV m/N, along c. The largest shear coefficient of any cut is 3.0 pC/N in size, with the field along (x, y, z) = (0.57, 0.00, 0.82), and the shear in a plane that contains the field. The hydrostatic coefficient, which is the polarisation that an equal pressure on all sides gives, is 1.2 pC/N in size. For a field along the polar axis, in whichever sense gives the larger result, the least of the three principal strain coefficients is −1.7 pC/N.", "No total e here reaches 0.1 C/m², and two programs' values can differ by 0.02 C/m², so e and the figures that follow from it are rough."]}, "run_times": {"this_property": ["r²SCAN DFPT Γ-point phonons, permittivity and Born charges with their ground state (16 atoms, 45 k-points, further k-points of its own for the field's response): 27 s on 16 vCPUs (AMD EPYC).", "r²SCAN single point with Berry-phase polarisation, 7 runs (16 atoms, 4×4×4 k-mesh): 11 to 14 s each on 4 vCPUs (AMD EPYC), summing to 88 s.", "Together these used 13 vCPU-minutes."]}}